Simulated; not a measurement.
{"formula": "Sr2CeYCu2RuO10", "space_group": "I4mm", "property": "relaxed structure and formation energy", "method": {"name": "r²SCAN+U (U = 3 eV on Cu)", "program": "dft", "known_error": "On oxides, oxysalts and halides of mono- and divalent Cu in our tests, each left out of the fit of its elements' energies, it missed measured formation enthalpies by 0.02 eV per atom on average."}, "notes": ["A learned potential took the relaxation's first steps, and DFT finished it. No distortion of lower symmetry was looked for, except any that an order of spins or orbitals brings, so the crystal may be unstable against one.", "The hull is built from a list of measured and predicted phases of these elements, in the same method. Most of those were relaxed by a learned potential and then loosely by DFT, which in a few left the potential's cell as it was.", "The energies of the metals with a U, and of O₂, F₂ and Cl₂, each have a shift that is fitted to measured formation enthalpies.", "A label such as Sr1 counts that element's sites, in the structure's order.", "Our list of phases has no other structure of this formula, so none was compared.", "The relaxed crystal is itself among the listed phases, one from the Materials Project.", "Its gap is called direct or indirect in the zone of the magnetic cell, which is twice as large as the crystal's primitive cell and folds its bands.", "The calculation leaves out spin–orbit coupling, which is strong on Ru, and can change or remove the moments, and with them the order and any gap.", "r²SCAN+U can choose the wrong magnetic order, or give one to a crystal that really has none.", "Where Cu is beyond divalent, the gap and the moments can be false: r²SCAN with a U gave both to LaCuO₃, whose films are paramagnetic metals (Wang et al., arXiv:2504.07369, 2025)."], "caution": "Some of these results are doubtful; see the notes after them.", "values": {"formation_energy_eV_per_atom": -2.487, "energy_above_hull_meV_per_atom": 37, "band_gap_eV": 0.19, "gap_is_direct": false, "least_direct_gap_eV": 0.46, "density_g_per_cm3": 6.26, "volume_Å3_per_atom": 12.37, "magnetic_order": "antiferromagnetic", "kind_of_order_is_decided_in_this_method": true, "net_moment_μB_per_formula_unit": 0.0, "dimensions_of_bonding": 3, "is_polar": true, "nearest_neighbours_Å": {"Ru–O": 1.92, "Cu–O": 1.93, "Ce–O": 2.28, "Y–O": 2.33, "Sr–O": 2.73}, "neighbours": {"Sr1 and Sr2": "12 O at 2.73 to 3.03 Å [SrO₁₂ cuboctahedron]", "Ce": "8 O (4 at 2.28 and 4 at 2.48 Å) [CeO₈ cube]", "Y": "8 O (4 at 2.33 and 4 at 2.44 Å) [YO₈ cube]", "Cu1": "5 O (4 at 1.93 and 1 at 2.24 Å) [CuO₅ square pyramid]", "Cu2": "5 O (4 at 1.93 and 1 at 2.16 Å) [CuO₅ square pyramid]", "Ru": "6 O (5 at 1.92 and 1 at 1.95 Å) [RuO₆ octahedron]", "O1 and O2": "1 Ru at 1.92 to 1.95 Å, 1 Cu at 2.16 to 2.24 Å (Ru–O–Cu 180°) and 4 Sr at 2.73 to 2.75 Å", "O3": "2 Ru at 1.92 Å (178° apart) and 4 Sr (2 at 2.88 and 2 at 3.03 Å)", "O4": "2 Cu at 1.93 Å (168° apart), 2 Ce at 2.48 Å and 2 Sr at 2.87 Å", "O5": "2 Ce at 2.28 Å and 2 Y at 2.33 Å", "O6": "2 Cu at 1.93 Å (172° apart), 2 Y at 2.44 Å and 2 Sr at 2.76 Å"}, "shortest_distances_of_other_pairs_Å": {"Y–Cu": 3.18, "Ce–Cu": 3.25, "Sr–Cu": 3.28, "Sr–Y": 3.48, "Sr–Ru": 3.49, "Sr–Ce": 3.7, "Ce–Y": 3.72, "Sr–Sr": 3.84, "Ce–Ce": 3.84, "Y–Y": 3.84, "Cu–Cu": 3.84, "Ru–Ru": 3.84}, "lowest_mixture_of_other_formulas": [{"formula": "Sr2YRuO6", "space_group": "P2_1/c", "share_of_atoms": 0.588, "formation_energy_eV_per_atom": -2.821, "structure_is_from": "the Materials Project"}, {"formula": "CuO", "space_group": "C2/c", "share_of_atoms": 0.235, "formation_energy_eV_per_atom": -0.813, "structure_is_from": "the Materials Project"}, {"formula": "CeO2", "space_group": "Fm-3m", "share_of_atoms": 0.176, "formation_energy_eV_per_atom": -3.816, "structure_is_from": "the Materials Project"}], "energy_above_that_mixture_meV_per_atom": 37}, "structure": {"cell": {"a": 3.845, "c": 28.439}, "sites": [["Sr", "2a", 0, 0, 0], ["Sr", "2a", 0, 0, 0.158], ["Ce", "2a", 0, 0, 0.2883], ["Y", "2a", 0, 0, 0.8776], ["Cu", "2a", 0, 0, 0.4352], ["Cu", "2a", 0, 0, 0.7259], ["Ru", "2a", 0, 0, 0.5814], ["O", "2a", 0, 0, 0.514], ["O", "2a", 0, 0, 0.6501], ["O", "4b", 0, 0.5, 0.0825], ["O", "4b", 0, 0.5, 0.233], ["O", "4b", 0, 0.5, 0.3311], ["O", "4b", 0, 0.5, 0.4306]], "relaxed_in": "r²SCAN+U (U = 3 eV on Cu)", "before_relaxation": {"source": "a calculated one from the Materials Project", "space_group": "I4mm", "cell": {"a": 3.861, "c": 29.287}, "sites": [["Sr", "2a", 0, 0, 0], ["Sr", "2a", 0, 0, 0.157], ["Ce", "2a", 0, 0, 0.2872], ["Y", "2a", 0, 0, 0.8747], ["Cu", "2a", 0, 0, 0.4356], ["Cu", "2a", 0, 0, 0.724], ["Ru", "2a", 0, 0, 0.58], ["O", "2a", 0, 0, 0.5111], ["O", "2a", 0, 0, 0.6498], ["O", "4b", 0, 0.5, 0.0805], ["O", "4b", 0, 0.5, 0.2333], ["O", "4b", 0, 0.5, 0.3295], ["O", "4b", 0, 0.5, 0.4275]]}}, "notes_on_the_results": {"notes": ["Through its 12 O, Sr1 shares faces with 5 Sr, 1 Y, 4 Cu and 4 Ru, and corners with 8 Sr and 4 Y. Through its 12 O, Sr2 shares faces with 5 Sr, 1 Ce, 4 Cu and 4 Ru, and corners with 8 Sr and 4 Ce. Through its 8 O, Ce shares a face with 1 Sr, edges with 4 Ce, 4 Y and 4 Cu, and corners with 4 Sr. Through its 8 O, Y shares a face with 1 Sr, edges with 4 Ce, 4 Y and 4 Cu, and corners with 4 Sr. Through its 5 O, Cu1 shares faces with 4 Sr, edges with 4 Y, and corners with 4 Cu (Cu–O–Cu 172°) and 1 Ru. Through its 5 O, Cu2 shares faces with 4 Sr, edges with 4 Ce, and corners with 4 Cu (Cu–O–Cu 168°) and 1 Ru. Through its 6 O, Ru shares faces with 8 Sr, and corners with 2 Cu and 4 Ru (Ru–O–Ru 178°).", "The formation energy is relative to fcc Sr (ferromagnetic in r²SCAN, unlike the real metal; the moments lower that metal by about 8 meV per Sr atom), fcc Ce, hcp Y (ferromagnetic in r²SCAN, unlike the real metal; the moments lower that metal by about 40 meV per Y atom), Cu's fitted energy, hcp Ru and O₂'s fitted energy.", "Occupations of the d shells' natural orbitals, out of 1 for each spin, with U = 3 eV on Cu: Cu1, majority 1.00 × 3, 0.97 × 2 and minority 1.00 × 3, 0.97, 0.43; Cu2, majority 1.00, 0.99 × 2, 0.98, 0.97 and minority 1.00 × 3, 0.97, 0.41.", "The electrons with a U may settle in several states, and this is the lowest that a search found in this cell.", "The crystal has moments on Ru, which has no U, and in our tests on such compounds so narrow a gap in r²SCAN+U was typically a seventh of HSE06's."]}, "run_times": {"relaxation_and_ground_state": ["The learned potential PET-MAD, first guess at the structure, which DFT may not use (17 atoms): 13 s on 4 vCPUs (AMD EPYC).", "r²SCAN+U single point, 11 runs: from 41 s (17 atoms, 81 k-points, light settings) to 3.4 min (17 atoms, 49 k-points, spin-polarised) on 4 vCPUs (Intel Xeon), summing to 24 min.", "r²SCAN+U single point, 14 runs (spin-polarised): from 51 s (34 atoms, 64 k-points, light settings) to 2.8 min (17 atoms, 484 k-points) on 16 vCPUs (Intel Xeon), summing to 24 min.", "r²SCAN+U search for the lowest filling of the orbitals, 2 runs (spin-polarised, light settings): 1.8 min (34 atoms, 9 k-points) and 7.8 min (17 atoms, 25 k-points) on 4 vCPUs (Intel Xeon).", "r²SCAN+U relaxation, 2 runs (spin-polarised): 3.8 min (17 atoms, 200 k-points, 10 steps) and 10 min (34 atoms, 100 k-points, 9 steps) on 16 vCPUs (Intel Xeon).", "r²SCAN+U single point with band energies, 2 runs (34 atoms, 100 k-points, spin-polarised): 3.6 min (bands at 32 k-points) and 5.0 min (bands at 83 k-points) on 16 vCPUs (Intel Xeon).", "Together these used 15 vCPU-hours."]}}